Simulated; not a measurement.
{"formula": "Mg6PtAu5", "space_group": "Immm", "property": "relaxed structure and formation energy", "method": {"name": "r²SCAN", "program": "dft", "known_error": "On alloys and other crystals with few anions or none in our tests, it missed measured formation enthalpies by 0.05 eV per atom and volumes by 1.5% on average. Its competing phases and elements may have used any of our builds. Put on one zero, their energies agreed within 0.13 meV per atom in nine of ten, but about one magnetic run in fifty ended in another state."}, "notes": ["A learned potential took the relaxation's first steps, and DFT finished it. No distortion of lower symmetry was looked for, except any that an order of spins or orbitals brings, so the crystal may be unstable against one.", "The values with spin–orbit coupling rest on a further run, with no atom moved. All the others leave it out.", "The hull is built from a list of measured and predicted phases of these elements, in the same method. Most of those were relaxed by a learned potential and then loosely by DFT, which in a few left the potential's cell as it was.", "In our tests the cohesive energies of 22 transition metals missed by 0.4 eV per atom on average, and a compound carries its elements' errors in proportion.", "The states at the Fermi level are averaged over about 0.1 eV.", "A label such as Mg1 counts that element's sites, in the structure's order.", "The formation energy is relative to hcp Mg, fcc Pt and fcc Au.", "Our list of phases has no other structure of this formula, so none was compared."], "values": {"formation_energy_eV_per_atom": -0.654, "energy_above_hull_meV_per_atom": 7, "cohesive_energy_eV_per_atom": 3.41, "band_gap_eV": 0.0, "states_at_fermi_level_per_eV_per_atom": 0.28, "unenhanced_sommerfeld_coefficient_mJ_per_K2_per_mol_of_atoms": 0.67, "density_g_per_cm3": 10.7, "volume_Å3_per_atom": 17.15, "magnetic_order": "none", "formation_energy_with_spin_orbit_eV_per_atom": -0.65, "band_gap_with_spin_orbit_eV": 0.0, "states_at_fermi_level_with_spin_orbit_per_eV_per_atom": 0.3, "dimensions_of_bonding": 3, "is_polar": false, "nearest_neighbours_Å": {"Mg–Pt": 2.76, "Mg–Au": 2.79}, "neighbours": {"Mg1": "2 Pt at 2.78 Å, 6 Au (2 at 2.80, 2 at 2.84 and 2 at 2.85 Å) and 5 Mg (1 at 3.16 and 4 at 3.21 Å)", "Mg2": "1 Pt at 2.76 Å, 7 Au at 2.79 to 2.85 Å and 6 Mg (3 at 3.21 and 3 at 3.31 Å)", "Pt": "8 Mg (4 at 2.76 and 4 at 2.78 Å) and 6 Au at 3.26 Å", "Au1": "8 Mg (4 at 2.79 and 4 at 2.84 Å), 4 Au at 3.24 Å and 2 Pt at 3.26 Å", "Au2": "8 Mg (6 at 2.80 and 2 at 2.85 Å), 4 Au (2 at 3.22 and 2 at 3.26 Å) and 2 Pt at 3.26 Å", "Au3": "8 Mg (6 at 2.83 and 2 at 2.85 Å) and 6 Au (2 at 3.22, 2 at 3.24 and 2 at 3.26 Å)"}, "lowest_mixture_of_other_formulas": [{"formula": "MgAu", "space_group": "Pm-3m", "share_of_atoms": 0.833, "formation_energy_eV_per_atom": -0.61, "structure_is_from": "the Materials Project"}, {"formula": "MgPt", "space_group": "P4/mmm", "share_of_atoms": 0.167, "formation_energy_eV_per_atom": -0.912, "structure_is_by_analogy": true}], "energy_above_that_mixture_meV_per_atom": 7}, "structure": {"cell": {"a": 4.585, "b": 6.526, "c": 13.758}, "sites": [["Mg", "4g", 0, 0.242, 0], ["Mg", "8l", 0, 0.2539, 0.3366], ["Pt", "2b", 0, 0.5, 0.5], ["Au", "2c", 0.5, 0.5, 0], ["Au", "4i", 0, 0, 0.1683], ["Au", "4j", 0.5, 0, 0.3331]], "relaxed_in": "r²SCAN", "before_relaxation": {"source": "a calculated one from the Alexandria database", "space_group": "Immm", "cell": {"a": 4.66, "b": 6.497, "c": 14.005}, "sites": [["Mg", "4g", 0, 0.2413, 0], ["Mg", "8l", 0, 0.254, 0.337], ["Pt", "2b", 0, 0.5, 0.5], ["Au", "2c", 0.5, 0.5, 0], ["Au", "4i", 0, 0, 0.1689], ["Au", "4j", 0.5, 0, 0.3334]]}}, "notes_on_the_results": {"notes": ["The relaxed crystal is itself among the listed phases, one from Alexandria.", "No lower state came from starting with parallel spins."]}, "run_times": {"relaxation_and_ground_state": ["The learned potential PET-MAD, first guess at the structure, which DFT may not use (12 atoms): 11 s on 4 vCPUs (AMD EPYC).", "r²SCAN single point, 4 runs (12 atoms): from 14 s (48 k-points, spin-polarised) to 22 s (160 k-points, spin-polarised, light settings) on 4 vCPUs (AMD EPYC), summing to 66 s.", "r²SCAN single point (12 atoms, 480 k-points): 9 s on 16 vCPUs (AMD EPYC).", "r²SCAN relaxation, 2 runs (12 atoms): 10 s (192 k-points, 7 steps) and 19 s (480 k-points, 6 steps) on 16 vCPUs (AMD EPYC).", "r²SCAN single point with band energies (12 atoms, 240 k-points, bands at 194 k-points): 17 s on 16 vCPUs (AMD EPYC).", "r²SCAN single point with density of states (12 atoms, 135 k-points, 1,080-point k-mesh for the density of states): 9 s on 16 vCPUs (AMD EPYC).", "r²SCAN+SOC single point with density of states (12 atoms, 135 k-points, 1,080-point k-mesh for the density of states): 33 s on 16 vCPUs (AMD EPYC).", "Together these used 31 vCPU-minutes."]}}